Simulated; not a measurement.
{"formula": "LiH", "space_group": "Fm-3m", "property": "the elastic constants, and the bulk, shear and Young's moduli, in a hybrid", "method": {"name": "small strains in a hybrid, starting from the crystal as relaxed in r²SCANh", "program": "dft", "run_in": "r²SCANh", "as_run": ["The DFT code strained the relaxed crystal in r²SCANh. Its stresses are corrected for a coarse k-mesh by runs of r²SCAN."], "in_general": "The crystal is strained slightly along each independent direction, in the hybrid that relaxed it and its own magnetic order. Each cell's atoms are relaxed on a coarse k-mesh, and r²SCAN's change of stress on a fine one corrects for that, except in a magnetic or correlated insulator, or where a strain nearly closes r²SCAN's gap. The moduli are Hill's means at 0 K. The DFT code relaxes the crystal and each strained cell's atoms, and gives the stresses. Our own scripts combine them and fit the constants."}, "notes": ["The DFT code strained the relaxed crystal in r²SCANh. Its stresses are corrected for a coarse k-mesh by runs of r²SCAN."], "values": {"bulk_modulus_in_GPa": 36, "shear_modulus_in_GPa": 45, "Young's_modulus_in_GPa": 95}, "structure": {"cell": {"a": 4.002}, "sites": [["Li", "4a", 0, 0, 0], ["H", "4b", 0.5, 0.5, 0.5]], "relaxed_in": "r²SCANh", "starting_structure": "a measured one, of the deuterated compound, from the Crystallography Open Database"}, "notes_on_the_results": {"notes": ["Elastic constants in GPa (atoms relaxed under strains of about 1%): C₁₁ = 84.1, C₁₂ = 12.5, C₄₄ = 52.1.", "A polycrystal, by Hill's mean: bulk modulus 36.4 GPa, shear modulus 44.9 GPa, Young's modulus 95.4 GPa, Poisson's ratio 0.06.", "Held at the hybrid's lattice and not its own, and with its atoms relaxed, r²SCAN gives a bulk modulus of 36.5 GPa and a shear modulus of 44.6 GPa."]}, "run_times": {"this_calculation": ["r²SCAN relaxation in a fixed cell for the elastic constants, 3 runs (2 atoms, 10×10×10 k-mesh, 1 step): 1 s each on 4 vCPUs (AMD EPYC), summing to 3 s.", "r²SCANh relaxation in a fixed cell for the elastic constants, 2 runs (2 atoms, 6×6×6 k-mesh, 1 step): 2 s each on 16 vCPUs (AMD EPYC).", "r²SCAN single point for the elastic constants, 4 runs (2 atoms): from 1 s (6×6×6 k-mesh) to 1 s (10×10×10 k-mesh) on 4 vCPUs (AMD EPYC), summing to 4 s.", "Together these used 92 vCPU-seconds."]}}